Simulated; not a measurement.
{"formula": "AcRuSiH", "space_group": "P4/nmm", "property": "orbital make-up of the electronic states", "method": {"name": "r²SCAN, with Löwdin's projections of the states", "program": "our DFT code", "known_error": "In our tests on 61 crystals, our DFT code and VASP agreed within 0.05 eV on a centre and 1 point on a share nine times in ten, but another choice of orbitals often changes a share by 10 to 60% of itself, and typically moves a centre by 0.1 eV, or by 0.3 for an early metal's d and 0.7 for a metal's p."}, "notes": ["Our DFT code projects the states on free atoms' orbitals, made orthogonal by Löwdin's method, and our own script averages over energy, so counts and shares are approximate.", "A shell's centre is the mean energy of the middle 80% of its filled states, over all its element's atoms, and its marks are the means around their 10% and 90% points. Its count includes its share of the bonds, so a formally empty shell has one too.", "Energies are from the Fermi level, and states are counted down to −12 eV, or −17 for Ac 6d and Si 3p. A shell may have gaps between its marks, so its centre is a mean and needn't be a level. Weight in a distant band can pull a mark far out, and the centre too.", "Densities of states are of both spins, and are converged to about 5%, except beside narrow peaks and in dips. Those at the Fermi level are averaged over about 0.1 eV, so beside a steep edge they take in its tail.", "The rest of the states lies in shells that aren't named, such as most elements' outer s, or in no orbital, as between the atoms. Most metals' empty p shells aren't projected on, so their neighbours' counts and shares take in part of that weight.", "The d shell of Ac is wide enough to take in part of the neighbours' states, so its weight in the filled states and at the Fermi level can be too high.", "The f shell of Ac is empty in the free atom, so its count is mixed in from other states, and its weight in the filled states and at the Fermi level depends much on the projection.", "The values leave out spin–orbit coupling."], "values": {"filled_shells": {"Ac 6d": {"electrons_per_atom": 1.9, "centre_eV": -3.21, "lower_mark_eV": -7.4, "upper_mark_eV": -0.5}, "Ac 5f": {"electrons_per_atom": 0.4, "centre_eV": -2.85, "lower_mark_eV": -6.8, "upper_mark_eV": -0.4}, "Ru 4d": {"electrons_per_atom": 7.5, "centre_eV": -2.45, "lower_mark_eV": -4.9, "upper_mark_eV": -0.8}, "Si 3p": {"electrons_per_atom": 2.7, "centre_eV": -3.14, "lower_mark_eV": -5.5, "upper_mark_eV": -1.0}, "H 1s": {"electrons_per_atom": 1.1, "centre_eV": -4.17, "lower_mark_eV": -5.2, "upper_mark_eV": -2.6}}, "states_at_the_fermi_level_per_eV_per_atom": 0.26, "mean_states_per_eV_per_atom_in_ranges_from_the_fermi_level": {"−1.5 to 0 eV": 0.56, "−0.3 to 0 eV": 0.31, "0 to 0.3 eV": 0.27, "0 to 1.5 eV": 0.32}, "shares_at_the_fermi_level_percent": {"Ac 6d": 32, "Ru 4d": 28, "Si 3p": 20, "Ac 5f": 7, "H 1s": 2, "the rest": 10}, "states_at_the_fermi_level_per_eV_per_atom_of_its_element": {"Ac 6d": 0.34, "Ac 5f": 0.071, "Ru 4d": 0.3, "Si 3p": 0.21, "H 1s": 0.022}}, "structure": {"origin_choice": 2, "cell": {"a": 4.266, "c": 8.123}, "sites": [["Ac", "2c", 0.25, 0.25, 0.3209], ["Ru", "2a", 0.75, 0.25, 0], ["Si", "2c", 0.25, 0.25, 0.8705], ["H", "2b", 0.75, 0.25, 0.5]], "relaxed_in": "r²SCAN", "starting_structure": "a calculated one from the Alexandria database"}, "ground_state": {"method": "r²SCAN", "program": "our DFT code", "energy_above_hull_meV_per_atom": 0, "magnetic_order": "none"}, "notes_on_the_results": {"notes": ["Within 1.5 eV of the Fermi level the density of states, per eV and atom and averaged over about 0.1 eV, is highest (1.16) at −0.95 eV. It stays above half of that from −1.08 to −0.73 eV. Within 1.5 eV of the Fermi level it is lowest (0.22) at +1.20 eV."]}, "run_times": {"this_property": ["Our DFT code, r²SCAN single point with density of states (8 atoms, 320 k-points, 2,048-point k-mesh for the density of states): 21 s on 16 vCPUs (Intel Xeon)."]}}